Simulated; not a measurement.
{"material": "amorphous SiO₂/largely crystalline HfO₂ with an oxide layer of 75% C and 25% Ag", "family": "dipole layers between amorphous silica and largely crystalline hafnia", "design": {"dopant": "C", "codopant": "Ag", "share": 25}, "added_cations_1e14_per_cm2": {"Ag": 1.81, "C": 5.44}, "method": "Learned potentials made this structure. NEP89 quenched the two films, and PET-MAD relaxed them, and then, with every mass set to 25 u, melted the middle of the stack at 5000 K, held it at 3200 K for 4.5 ps, cooled it to 1400 K in 9 ps and then to 100 K, and relaxed it. r²SCAN at 500 eV (PAW, Γ point, dipole correction) then relaxed it for up to 12 steps, towards 0.12 eV/Å. Atoms tagged 0 stayed where the potentials put them, and those tagged 2 moved as one body. The undoped stacks' and crystalline oxides' values were calculated beforehand in the DFT code, with the same PAW files. A threshold shift is the vacuum step of a blank, which is the same stack with a layer of HfO₂, less this stack's. In trials with C alone, no chain of bonds joined the silica to the hafnia in 12 of 16 cells. The shift of such a cell is that of two separate faces with the oxide between them, and not of a bonded gate stack. About half of the carbon was free CO₂.", "check_against_measurements": "This method missed its check: for six elements, differences between mean shifts were 0.32 V off, where 0.25 was allowed and predicting no change gives 0.44. That supports a large change's direction, and not its size. The other quantities are unchecked. No measured shift was compared for Ag. No measured shift was compared for C.", "limits": "There is no silicon channel, gate metal or fixed charge, and the layer was put at the interface by hand. The potentials have no explicit long-range electrostatics. PET-MAD's energies favour large dipoles more than r²SCAN's do, so it probably exaggerates differences between layers. The slab's free faces can set its gap. The melt's height is fixed by an assumed volume for each oxide, which the added thickness mostly repeats.", "note": "This is one small glass. Its step scatters from glass to glass by 0.6 to 1.2 V, depending on the layer, so only the mean of many is a prediction. A state's shares are as the DFT code divides it among the atoms, and another division would give other shares.", "zero_of_the_shifts": "The blank only adds HfO₂ to HfO₂, which should shift nothing, yet its vacuum step lies 0.26 ± 0.05 V from that of the stack with no layer, for an unknown cause. So the zero of these shifts is unsure by about that much, and those from the blank were mostly more negative than the measured ones.", "threshold_shift_of_all_cells_V": {"mean": -0.97, "standard_error": 0.121, "cells": 117, "mean_from_the_stack_with_no_layer": -0.696}, "r2SCAN": {"vacuum_step_hafnia_less_silica_eV": -1.203, "slab_gap_eV": 3.424, "highest_filled_state_shares": {"O": 0.63, "Si": 0.0, "Hf": 0.02, "Ag": 0.34, "C": 0.02}, "lowest_empty_state_shares": {"O": 0.46, "Si": 0.0, "Hf": 0.35, "Ag": 0.15, "C": 0.04}, "threshold_shift_V": -0.087, "largest_force_left_eV_per_angstrom": 0.241, "dopants": {"Ag": {"effective_coordination_number": 2.82, "oxygen_bond_angstrom": 2.304, "share_of_its_oxygens_on_Si": 0.14, "share_of_its_oxygens_on_Hf": 0.71}, "C": {"effective_coordination_number": 2.32, "oxygen_bond_angstrom": 1.2, "share_of_its_oxygens_on_Si": 0.0, "share_of_its_oxygens_on_Hf": 0.5}}, "Si_O_Si_bridges": 46, "oxygens_on_one_Si": 4, "O_O_bonds": 0}, "structure_from_the_learned_potentials": {"cell_angstrom": [10.5, 10.5, 30.0], "elements": "O Si O Si O O O Si Si Si Si O O O O O O O Si O O O O O O O O Si Si O O O Si Si Si Si O O O O O Si O Si Si O O Si O O O Si Si Si O O Si O O O O O O O O O O Si Si O O Si O O O Hf Hf O O O O Hf Hf O O Hf O O O Hf Hf O Hf O O O O O O Hf Hf Hf O Hf Hf O O O O O O O O O Hf Hf Hf O O O O Hf Hf O O O Hf O O Hf O Hf Hf O Hf O O O O Hf O O O O O O Ag O O O C O O O O C C C O O O C C Ag O", "tags": "000111001000100001110011001000101100001100001110000111111100111110111110122111221122221221111121112222111211111111122221222222111121212122122222111111111111111111111", "positions_angstrom": [[5.39, 8.342, 5.887], [2.246, 3.444, 5.971], [2.34, 6.485, 7.955], [2.375, 8.97, 11.554], [9.163, 5.163, 10.742], [6.226, 9.217, 12.7], [1.194, 2.421, 5.253], [0.856, 8.887, 6.469], [7.92, 4.338, 10.124], [4.861, 2.137, 6.585], [2.404, 6.354, 6.326], [0.125, 1.775, 7.578], [9.646, 9.394, 10.379], [1.341, 10.381, 6.032], [5.27, 7.155, 8.202], [6.27, 3.005, 6.597], [5.158, 4.375, 8.446], [3.507, 3.765, 10.32], [1.639, 1.318, 11.254], [5.507, 6.698, 12.57], [3.773, 2.955, 5.678], [7.704, 4.504, 8.481], [8.843, 9.785, 12.856], [6.148, 4.586, 13.827], [3.962, 6.274, 5.957], [1.108, 8.76, 8.067], [2.408, 8.077, 10.203], [6.443, 4.4, 7.45], [5.823, 9.786, 6.501], [7.312, 9.922, 5.912], [7.349, 0.222, 10.218], [1.628, 7.661, 5.731], [6.697, 5.539, 12.585], [6.996, 1.642, 10.901], [0.986, 2.712, 8.558], [5.941, 8.342, 9.058], [6.418, 5.698, 6.458], [5.719, 9.681, 8.129], [2.641, 0.048, 11.277], [0.889, 8.881, 12.237], [4.353, 1.982, 8.137], [0.433, 1.247, 6.075], [5.031, 0.62, 6.027], [8.786, 10.09, 6.464], [10.112, 9.834, 11.869], [5.206, 8.374, 10.472], [3.611, 8.492, 12.484], [1.553, 7.498, 8.968], [9.752, 8.802, 6.201], [9.444, 0.815, 5.613], [1.853, 4.984, 5.636], [2.674, 4.023, 11.718], [0.185, 5.16, 10.225], [5.156, 8.208, 12.07], [0.183, 0.858, 11.804], [5.62, 2.74, 18.518], [7.325, 10.299, 13.214], [5.603, 2.277, 10.364], [0.121, 3.906, 9.206], [8.699, 10.322, 8.08], [7.546, 8.258, 9.299], [6.713, 4.928, 11.079], [8.047, 6.04, 13.3], [0.344, 6.61, 9.544], [1.584, 1.788, 9.717], [2.088, 3.343, 7.57], [1.354, 4.915, 11.314], [8.338, 9.674, 9.489], [4.618, 3.096, 9.337], [8.102, 2.761, 10.498], [7.032, 1.252, 12.492], [5.295, 6.881, 6.601], [7.17, 10.329, 14.811], [7.708, 0.535, 24.743], [7.38, 9.285, 22.929], [2.098, 6.05, 20.592], [7.278, 3.978, 18.618], [5.953, 7.902, 21.018], [10.148, 0.54, 24.692], [4.851, 9.291, 22.733], [5.667, 5.412, 18.676], [7.627, 5.725, 15.287], [1.017, 4.035, 23.218], [2.457, 4.033, 24.745], [4.898, 7.539, 24.691], [8.853, 5.785, 24.318], [8.576, 2.435, 19.028], [7.708, 4.035, 24.747], [2.13, 2.285, 22.93], [5.144, 2.123, 20.476], [4.09, 4.262, 18.145], [4.658, 1.854, 14.187], [4.414, 5.419, 14.584], [0.88, 0.32, 21.111], [2.458, 0.534, 24.744], [8.241, 7.546, 15.841], [3.451, 0.757, 20.979], [5.037, 10.114, 19.154], [7.38, 2.286, 22.931], [3.602, 5.784, 24.319], [3.603, 9.283, 24.318], [6.267, 4.036, 23.219], [2.663, 5.462, 18.848], [6.84, 6.864, 19.582], [4.255, 9.309, 20.812], [2.13, 9.285, 22.93], [0.744, 6.96, 14.158], [8.233, 5.514, 19.402], [5.893, 6.546, 15.604], [6.183, 3.71, 20.965], [6.365, 0.543, 20.996], [9.183, 0.422, 19.611], [3.393, 4.703, 12.976], [3.268, 7.644, 20.602], [7.091, 9.967, 19.227], [1.016, 0.535, 23.219], [8.854, 2.285, 24.32], [10.148, 4.04, 24.688], [10.102, 2.292, 22.734], [0.232, 2.047, 19.297], [7.708, 7.535, 24.744], [1.018, 7.535, 23.216], [8.853, 9.285, 24.319], [2.457, 7.533, 24.742], [10.102, 9.294, 22.732], [10.101, 5.794, 22.733], [1.866, 2.121, 20.646], [3.356, 2.891, 19.574], [1.466, 4.081, 21.121], [10.176, 9.212, 20.678], [2.13, 5.783, 22.93], [6.742, 8.757, 16.151], [6.267, 7.535, 23.218], [6.565, 8.163, 18.154], [6.267, 0.534, 23.218], [2.142, 2.307, 17.081], [7.38, 5.784, 22.932], [10.149, 7.54, 24.689], [4.711, 8.883, 15.557], [3.603, 2.284, 24.32], [4.852, 2.29, 22.736], [4.898, 4.039, 24.691], [4.898, 0.536, 24.69], [4.851, 5.793, 22.734], [0.39, 2.61, 15.594], [8.403, 8.553, 20.02], [3.605, 9.762, 17.742], [0.523, 9.02, 18.447], [10.412, 9.842, 16.37], [0.692, 7.504, 20.959], [9.522, 1.653, 19.333], [2.602, 8.675, 16.252], [3.417, 7.163, 14.884], [7.341, 10.405, 17.36], [7.589, 4.15, 16.648], [0.226, 9.418, 17.383], [1.267, 2.462, 16.328], [3.668, 1.277, 14.351], [2.174, 2.53, 12.173], [2.676, 0.707, 14.545], [3.939, 4.393, 16.192], [3.573, 8.238, 15.565], [0.132, 6.196, 14.744], [7.293, 1.879, 16.071], [10.022, 5.398, 15.351]]}, "structure_after_r2SCAN": {"cell_angstrom": [10.5, 10.5, 30.0], "elements": "O Si O Si O O O Si Si Si Si O O O O O O O Si O O O O O O O O Si Si O O O Si Si Si Si O O O O O Si O Si Si O O Si O O O Si Si Si O O Si O O O O O O O O O O Si Si O O Si O O O Hf Hf O O O O Hf Hf O O Hf O O O Hf Hf O Hf O O O O O O Hf Hf Hf O Hf Hf O O O O O O O O O Hf Hf Hf O O O O Hf Hf O O O Hf O O Hf O Hf Hf O Hf O O O O Hf O O O O O O Ag O O O C O O O O C C C O O O C C Ag O", "tags": "000111001000100001110011001000101100001100001110000111111100111110111110122111221122221221111121112222111211111111122221222222111121212122122222111111111111111111111", "positions_angstrom": [[5.39, 8.342, 5.887], [2.246, 3.444, 5.971], [2.34, 6.485, 7.955], [2.341, 8.984, 11.564], [9.136, 5.182, 10.73], [6.237, 9.183, 12.598], [1.194, 2.421, 5.253], [0.856, 8.887, 6.469], [7.892, 4.35, 10.131], [4.861, 2.137, 6.585], [2.404, 6.354, 6.326], [0.125, 1.775, 7.578], [9.644, 9.423, 10.383], [1.341, 10.381, 6.032], [5.27, 7.155, 8.202], [6.27, 3.005, 6.597], [5.158, 4.375, 8.446], [3.46, 3.778, 10.255], [1.623, 1.332, 11.247], [5.425, 6.7, 12.505], [3.773, 2.955, 5.678], [7.704, 4.504, 8.481], [8.818, 9.822, 12.842], [6.005, 4.625, 13.83], [3.962, 6.274, 5.957], [1.108, 8.76, 8.067], [2.368, 8.06, 10.233], [6.443, 4.4, 7.45], [5.823, 9.786, 6.501], [7.312, 9.922, 5.912], [7.338, 0.247, 10.195], [1.628, 7.661, 5.731], [6.614, 5.54, 12.601], [6.966, 1.657, 10.884], [0.986, 2.712, 8.558], [5.941, 8.342, 9.058], [6.418, 5.698, 6.458], [5.719, 9.681, 8.129], [2.615, 0.054, 11.259], [0.867, 8.91, 12.269], [4.353, 1.982, 8.137], [0.433, 1.247, 6.075], [5.031, 0.62, 6.027], [8.786, 10.09, 6.464], [10.098, 9.862, 11.876], [5.136, 8.389, 10.426], [3.591, 8.524, 12.483], [1.553, 7.498, 8.968], [9.752, 8.802, 6.201], [9.444, 0.815, 5.613], [1.853, 4.984, 5.636], [2.626, 4.049, 11.639], [0.146, 5.182, 10.188], [5.112, 8.216, 12.016], [0.17, 0.885, 11.808], [5.07, 2.8, 18.251], [7.284, 10.295, 13.155], [5.57, 2.294, 10.367], [0.121, 3.906, 9.206], [8.699, 10.322, 8.08], [7.537, 8.268, 9.332], [6.69, 4.925, 11.095], [7.936, 6.078, 13.346], [0.31, 6.622, 9.493], [1.58, 1.781, 9.707], [2.088, 3.343, 7.57], [1.309, 4.938, 11.271], [8.334, 9.688, 9.493], [4.6, 3.1, 9.322], [8.077, 2.774, 10.5], [6.973, 1.253, 12.464], [5.295, 6.881, 6.601], [7.042, 10.289, 14.725], [7.047, 0.587, 24.41], [6.719, 9.337, 22.597], [1.46, 6.095, 20.274], [6.727, 4.037, 18.692], [5.298, 7.99, 20.7], [9.488, 0.592, 24.36], [4.19, 9.344, 22.401], [5.151, 5.521, 18.496], [7.444, 5.804, 15.346], [0.356, 4.087, 22.886], [1.796, 4.086, 24.412], [4.237, 7.592, 24.359], [8.193, 5.837, 23.986], [8.061, 2.509, 18.998], [7.047, 4.087, 24.414], [1.47, 2.337, 22.598], [4.486, 2.104, 20.14], [3.618, 4.359, 17.918], [4.596, 1.775, 14.343], [4.233, 5.549, 14.464], [0.243, 0.388, 20.784], [1.797, 0.586, 24.412], [8.0, 7.578, 16.026], [2.818, 0.801, 20.675], [4.423, 10.276, 18.861], [6.719, 2.338, 22.599], [2.941, 5.836, 23.987], [2.942, 9.336, 23.986], [5.606, 4.089, 22.887], [2.131, 5.517, 18.57], [6.333, 6.987, 19.362], [3.618, 9.352, 20.47], [1.469, 9.337, 22.598], [0.556, 6.504, 13.706], [7.682, 5.593, 19.388], [5.701, 6.733, 15.397], [5.597, 3.718, 20.62], [5.763, 0.61, 20.716], [8.643, 0.424, 19.224], [3.344, 4.783, 12.85], [2.599, 7.72, 20.296], [6.486, 10.054, 18.988], [0.356, 0.587, 22.886], [8.193, 2.338, 23.988], [9.488, 4.093, 24.356], [9.442, 2.344, 22.402], [-0.298, 2.009, 18.853], [7.048, 7.587, 24.411], [0.357, 7.587, 22.884], [8.192, 9.337, 23.986], [1.797, 7.586, 24.41], [9.441, 9.346, 22.4], [9.44, 5.846, 22.401], [1.241, 2.172, 20.301], [2.742, 2.917, 19.222], [0.831, 4.115, 20.782], [9.587, 9.257, 20.35], [1.469, 5.836, 22.597], [6.402, 8.781, 15.98], [5.606, 7.587, 22.886], [5.98, 8.286, 17.937], [5.606, 0.587, 22.885], [1.551, 2.252, 16.569], [6.719, 5.836, 22.6], [9.488, 7.592, 24.357], [4.346, 9.016, 15.47], [2.942, 2.336, 23.988], [4.192, 2.343, 22.403], [4.237, 4.091, 24.359], [4.238, 0.589, 24.358], [4.19, 5.846, 22.402], [-0.398, 2.373, 15.307], [7.79, 8.615, 19.794], [3.041, 10.413, 17.25], [-0.094, 8.919, 18.128], [10.025, 10.002, 16.109], [0.054, 7.543, 20.639], [8.987, 1.663, 19.037], [2.186, 8.846, 15.982], [3.132, 7.212, 14.861], [6.798, 10.537, 17.169], [7.206, 4.296, 16.701], [-0.289, 9.451, 17.095], [0.573, 2.312, 15.933], [3.562, 1.25, 14.316], [2.16, 2.563, 12.14], [2.525, 0.728, 14.307], [3.621, 4.478, 15.976], [3.212, 8.358, 15.444], [-0.063, 5.925, 14.477], [6.883, 2.042, 16.095], [9.827, 5.323, 15.284]]}, "run_times": ["melt and quench of 2 cells with the learned potential PET-MAD, 64 runs (165 atoms): 2,186 to 5,695 s each on 4 vCPUs (AMD EPYC, Intel Xeon).", "r²SCAN relaxation, 126 runs (165 atoms): 220 to 1,682 s each on 16 vCPUs (AMD EPYC, Intel Xeon).", "HSE06 single point, 4 runs (165 atoms): 579 to 944 s each on 16 vCPUs (AMD EPYC, Intel Xeon)."]}